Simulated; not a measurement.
{"material": "amorphous Ta₇₈Zn₁₂Al₁₀ oxide", "family": "optical oxide films and glasses", "design": {"base": "Ta", "second": "Zn", "second_percent": 12, "third": "Al", "third_percent": 10, "fourth": null, "fourth_percent": 0}, "nominal_atomic_percent": {"Al": 3.11, "O": 68.94, "Ta": 24.22, "Zn": 3.73}, "method": "One cell of this glass, which learned potentials quenched from the melt and DFT then relaxed. One cell's values scatter about the glass's. Springs kept the hot anions from pairing. So fast a quench leaves more disorder than a real glass has, and the composition may really crystallise or unmix. VASP then calculated the cells in r²SCAN+rVV10 at one k-point, without spin. A cell counts as relaxed if no force is over 0.15 eV/Å. A learned potential proposes how the ions follow a strain or a field, and directions in which it slides are pinned. That can leave one cell's modulus a fifth too high. The moduli are Voigt's averages, an upper bound. Neighbours are counted within 1.32 times the cation's usual distance to its three nearest anions, and their means are over the cations. The mean bond length averages each kind of bond's median. The formation energy is from the elements' crystals and molecules, whose runs had their own cutoff and k-meshes, with no correction. The electrons' responses are plain r²SCAN's. The spectrum is of independent electrons on a finer mesh, with the empty bands raised by HSE06's shift. Tauc's line is fitted where α is 30,000 to 200,000 per cm, and no gap is given where it ends well below the cells' lowest transitions. The index is at 633 nm, from ε∞ in a finite field, with that spectrum's dispersion.", "check_against_measurements": {"summary": "Against measurements on dense films and bulk glasses of oxides and oxynitrides, this method's mean error, and its root-mean-square error in a change, were: density 1% low and 5% (45 cases); Young's modulus 18% low and 21% (29 cases); index 1% high and 3% (34 cases); dielectric constant κ 3% low and 37% (76 cases); Tauc gap 13% low and 23% (31 cases, and 1 with no value). Over amorphous materials of all sorts, they were 1% high and 2% for 50 bond lengths, and 1% high and 13% for 53 coordination numbers. No formation energy or thermal conductivity was compared.", "properties": {"density": {"bar": "met", "least_change_taken_as_resolved": "12%"}, "Young's modulus": {"bar": "missed, with an error in a change of 21% (23% among films), against a bar of 11% and 64% for predicting no change", "least_change_taken_as_resolved": "26%"}, "refractive index": {"bar": "missed, with an error in a change of 4.1% among films, against a bar of 3.5% and 19% for predicting no change", "least_change_taken_as_resolved": "7%"}, "dielectric constant κ": {"bar": "missed, with an error in a change of 37% (45% among films), against a bar of 15% and 90% for predicting no change", "least_change_taken_as_resolved": "57%"}, "Tauc gap": {"bar": "missed, with an error in a change of 23%, against a bar of 9% and 39% for predicting no change", "least_change_taken_as_resolved": "26%"}, "mean bond length": {"bar": "missed, with an error in a change of 2.7% among films, against a bar of 2% and 22% for predicting no change", "least_change_taken_as_resolved": "4%"}, "mean coordination number": {"bar": "missed, with an error in a change of 13% (15% among films), against a bar of 10% and 69% for predicting no change", "least_change_taken_as_resolved": "17%"}}}, "atoms_in_the_cell": {"Al": 3, "O": 71, "Ta": 25, "Zn": 4}, "density_g_per_cm3": 6.996, "youngs_modulus_gpa": 91.132, "mean_coordination": 5.344, "mean_bond_length_angstrom": 1.936, "formation_energy_ev_per_atom": -2.916, "static_dielectric_constant": 16.105, "refractive_index": 2.042, "tauc_gap_ev": 4.69, "bulk_modulus_gpa": 56.364, "shear_modulus_gpa": 37.03, "electronic_dielectric_constant": 4.008, "hse06_gap_between_levels_at_gamma_ev": 4.619, "failures": [], "structure_from_the_learned_potential": {"cubic_cell_side_angstrom": 11.342, "positions_angstrom": {"Al": [[7.649, 2.753, 5.018], [6.215, 0.705, 11.13], [2.013, 3.56, 4.511]], "O": [[3.613, 11.112, 6.545], [10.612, 9.307, 4.743], [2.355, 8.364, 9.787], [2.765, 6.027, 7.464], [0.517, 7.182, 8.338], [0.215, 10.959, 2.451], [1.213, 7.327, 0.921], [2.681, 5.512, 10.236], [2.128, 2.892, 10.18], [8.917, 0.596, 8.13], [9.166, 2.933, 5.899], [9.37, 5.859, 9.538], [0.301, 6.936, 3.18], [11.164, 8.681, 10.617], [4.977, 3.651, 3.198], [6.765, 5.975, 10.369], [1.051, 0.815, 7.077], [9.833, 0.531, 4.657], [1.444, 4.807, 3.393], [6.213, 6.45, 3.768], [5.761, 8.952, 2.636], [4.897, 10.926, 11.165], [3.573, 6.332, 4.087], [7.591, 4.005, 8.647], [7.348, 3.814, 0.573], [2.027, 8.605, 6.116], [4.675, 4.276, 11.252], [5.171, 4.51, 8.52], [1.95, 10.235, 0.471], [1.299, 9.771, 8.135], [2.237, 3.301, 7.731], [6.32, 1.431, 1.452], [3.436, 4.105, 5.39], [6.671, 8.84, 9.413], [2.462, 8.565, 2.862], [8.636, 5.576, 6.666], [8.561, 7.332, 3.981], [4.994, 0.988, 4.388], [10.098, 8.839, 2.202], [6.29, 8.625, 5.719], [3.105, 5.742, 1.441], [7.761, 11.288, 10.709], [5.108, 5.659, 6.319], [4.162, 8.441, 7.876], [4.725, 2.37, 7.008], [10.118, 4.931, 4.002], [1.049, 4.106, 1.026], [7.154, 1.289, 5.844], [10.723, 4.62, 7.715], [1.82, 10.808, 4.475], [4.391, 7.838, 0.256], [3.532, 0.02, 2.302], [5.993, 10.71, 7.414], [10.872, 11.149, 10.26], [10.796, 6.572, 5.949], [2.673, 2.237, 3.603], [6.028, 2.12, 10.112], [6.652, 4.108, 5.496], [7.742, 2.799, 3.315], [2.065, 0.44, 9.677], [0.578, 3.393, 5.474], [9.946, 3.174, 1.898], [8.725, 7.916, 11.338], [9.03, 2.363, 10.792], [8.067, 9.879, 3.714], [10.177, 5.908, 1.154], [3.474, 2.259, 1.01], [10.894, 2.31, 9.054], [8.983, 0.594, 1.922], [6.739, 6.914, 7.869], [9.048, 8.021, 8.27]], "Ta": [[10.471, 7.775, 0.775], [1.288, 1.936, 8.668], [6.255, 3.973, 10.362], [4.294, 1.866, 2.815], [2.219, 6.608, 2.859], [1.974, 10.356, 2.597], [9.725, 10.768, 3.219], [8.107, 2.339, 1.587], [7.83, 7.34, 9.78], [3.717, 4.374, 7.297], [10.976, 4.616, 2.25], [2.768, 3.942, 0.179], [10.161, 6.556, 7.918], [1.07, 10.041, 10.095], [10.381, 4.341, 5.829], [6.882, 5.124, 7.249], [9.244, 0.718, 9.913], [1.897, 10.613, 6.328], [2.245, 7.823, 7.795], [5.929, 8.838, 7.647], [5.329, 0.841, 6.265], [10.345, 7.561, 4.381], [5.112, 5.155, 4.426], [6.892, 8.389, 3.945], [2.796, 7.106, 11.18]], "Zn": [[9.124, 0.827, 6.335], [9.508, 3.812, 9.349], [5.099, 9.448, 0.965], [3.237, 0.53, 0.003]]}}, "structure_relaxed_by_dft": {"cubic_cell_side_angstrom": 11.252, "positions_angstrom": {"Al": [[7.622, 2.701, 5.011], [6.126, 0.691, 11.012], [2.043, 3.472, 4.415]], "O": [[3.505, 11.117, 6.516], [10.647, 9.301, 4.78], [2.347, 8.283, 9.707], [2.707, 5.965, 7.322], [0.521, 7.125, 8.292], [0.201, 10.932, 2.365], [1.304, 7.261, 0.893], [2.661, 5.422, 10.092], [1.899, 2.882, 10.095], [8.821, 0.418, 8.068], [9.116, 2.897, 5.928], [9.308, 5.828, 9.464], [0.151, 6.793, 2.926], [11.077, 8.55, 10.615], [4.989, 3.63, 3.112], [6.736, 5.935, 10.34], [0.857, 0.777, 6.982], [9.769, 0.605, 4.591], [1.417, 4.822, 3.438], [6.231, 6.428, 3.706], [5.643, 8.967, 2.709], [4.834, 10.802, 10.97], [3.597, 6.321, 3.987], [7.538, 3.966, 8.573], [7.227, 3.791, 0.632], [2.017, 8.552, 6.014], [4.611, 4.22, 11.136], [5.142, 4.553, 8.459], [1.954, 10.158, 0.442], [1.246, 9.672, 8.05], [2.243, 3.204, 7.627], [6.146, 1.404, 1.454], [3.445, 4.074, 5.288], [6.641, 8.782, 9.443], [2.277, 8.514, 2.914], [8.615, 5.57, 6.615], [8.509, 7.342, 4.167], [4.964, 1.008, 4.361], [10.013, 8.765, 2.315], [6.216, 8.633, 5.738], [3.109, 5.64, 1.414], [7.686, 11.214, 10.663], [5.083, 5.633, 6.249], [4.13, 8.349, 7.856], [4.732, 2.426, 6.965], [9.975, 4.872, 3.989], [1.044, 4.043, 1.105], [7.111, 1.248, 5.841], [10.712, 4.59, 7.669], [1.825, 10.841, 4.39], [4.435, 7.78, 0.282], [3.617, 11.197, 2.248], [5.879, 10.678, 7.472], [10.756, 11.019, 10.228], [10.81, 6.522, 5.857], [2.688, 2.225, 3.421], [5.975, 2.104, 9.996], [6.645, 4.09, 5.434], [7.672, 2.692, 3.311], [2.004, 0.426, 9.518], [0.61, 3.293, 5.389], [9.845, 3.107, 1.918], [8.694, 7.839, 0.13], [8.94, 2.37, 10.744], [8.012, 9.833, 3.72], [10.065, 5.76, 1.02], [3.424, 2.187, 0.903], [10.666, 2.215, 8.935], [8.859, 0.546, 1.844], [6.715, 6.892, 7.832], [9.011, 8.011, 8.258]], "Ta": [[10.462, 7.647, 0.903], [1.189, 1.907, 8.55], [6.205, 3.959, 10.269], [4.38, 1.796, 2.706], [2.193, 6.534, 2.801], [1.964, 10.319, 2.541], [9.653, 10.719, 3.177], [8.055, 2.324, 1.559], [7.836, 7.3, 9.795], [3.702, 4.33, 7.208], [10.857, 4.588, 2.258], [2.705, 3.866, 0.161], [10.081, 6.53, 7.822], [1.034, 9.903, 10.002], [10.356, 4.282, 5.795], [6.839, 5.111, 7.185], [9.169, 0.711, 9.832], [1.807, 10.547, 6.225], [2.232, 7.761, 7.698], [5.892, 8.799, 7.681], [5.279, 0.851, 6.256], [10.306, 7.576, 4.331], [5.118, 5.11, 4.338], [6.803, 8.366, 3.975], [2.874, 7.007, 11.054]], "Zn": [[9.137, 0.794, 6.32], [9.443, 3.803, 9.312], [5.018, 9.451, 1.019], [3.2, 0.521, 11.118]]}}, "run_times": ["melt and quench on the learned potential PET-MAD-S 1.6 (with VASP's single points, to correct its pressure), 6 runs (100 to 103 atoms): 7,276 to 7,961 s each on 4 vCPUs (AMD EPYC).", "r²SCAN+rVV10 relaxation in VASP, 6 runs (100 to 103 atoms): 1,325 to 5,354 s each on 16 vCPUs (AMD EPYC, Intel Xeon).", "r²SCAN response to a field in VASP, 4 runs (100 to 103 atoms): 1,957 to 3,595 s each on 16 vCPUs (AMD EPYC, Intel Xeon).", "r²SCAN response to a field in VASP (again, by damped steps, as the Born charges had missed their sum rule) (103 atoms): 3,928 s on 16 vCPUs (AMD EPYC).", "r²SCAN+rVV10 force constants in VASP, 4 runs (100 to 103 atoms): 977 to 1,886 s each on 16 vCPUs (AMD EPYC, Intel Xeon).", "r²SCAN+rVV10 elastic constants in VASP, 6 runs (100 to 103 atoms): 1,956 to 2,800 s each on 16 vCPUs (AMD EPYC, Intel Xeon).", "HSE06 levels in VASP, 4 runs (100 to 103 atoms): 305 to 512 s each on 16 vCPUs (AMD EPYC).", "r²SCAN optical spectrum in VASP, 4 runs (100 to 103 atoms): 920 to 1,219 s each on 16 vCPUs (AMD EPYC)."]}